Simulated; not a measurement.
{"formula": "Ba2VSe4", "space_group": "P2_1/m", "property": "a calculation that gave no result", "of": {"calculation": "small strains"}, "method": {"name": "small strains, for the crystal as relaxed in r²SCAN+rVV10", "program": "The DFT code for the ground state"}, "notes": ["The remaining notes are on the crystal's structure and ground state.", "r²SCAN+rVV10 can choose the wrong magnetic order, or give one to a crystal that really has none."], "caution": "The crystal's structure or ground state is in some doubt; see the notes after the results.", "structure": {"cell": {"a": 6.949, "b": 6.888, "c": 9.328, "beta": 109.42}, "sites": [["Ba", "2e", 0.1964, 0.25, 0.4156], ["Ba", "2e", 0.2907, 0.25, 0.9617], ["V", "2e", 0.7013, 0.25, 0.7863], ["Se", "2e", 0.862, 0.25, 0.0511], ["Se", "2e", 0.9182, 0.25, 0.6407], ["Se", "4f", 0.477, 0.5083, 0.7203]], "relaxed_in": "r²SCAN+rVV10", "starting_structure": "a calculated one from the Alexandria database"}, "ground_state": {"method": "r²SCAN+rVV10", "program": "dft", "energy_above_hull_meV_per_atom": 3, "magnetic_order": "ferromagnetic", "kind_of_order_is_decided_in_this_method": false}, "notes_on_the_results": {"notes": ["A strained cell's electrons did not reach self-consistency.", "The remaining notes are on the crystal's structure and ground state.", "The magnetic order is undecided, since an order that lay near or below parallel spins in rougher runs has no final run on this structure.", "A distortion to a lower symmetry shifts atoms by up to 0.01 Å, which is averaged out in the structure that is given.", "Calculated moments can open a gap as narrow as this crystal's in one that is really a metal, as r²SCAN's do in TaSe₂, though a real gap may also be wider."]}, "run_times": {"this_calculation": ["r²SCAN+rVV10 relaxation in a fixed cell for the elastic constants, 9 runs (28 atoms, 112 k-points, spin-polarised): from 36 min (6 steps) to 66 min (8 steps) on 16 vCPUs (AMD EPYC), summing to 7.6 h.", "r²SCAN+rVV10 relaxation in a fixed cell for the elastic constants, with its SCF unconverged, 6 runs (28 atoms, 112 k-points, spin-polarised): from 37 min to 2.0 h (2 steps) on 16 vCPUs (AMD EPYC), summing to 7.5 h.", "Together these used 241 vCPU-hours."]}}